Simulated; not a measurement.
{"series": "Sn in place of Al at the grain boundaries of RuAl (CsCl type)", "what_changes": "the boundary", "about": "These values are gathered from the members' own records, and the series may have further members that aren't given here. A pair of members is compared in the methods that have both. The methods disagree on it if two put it in opposite orders, each by more than any stated margin, and it's otherwise too close to tell if one is within that margin. Signs are counted likewise. A percentage is null where the mean size is within the margin. Agreement between methods doesn't show that they're right.", "quantities": [{"quantity": "segregation energy, in eV: the guest's lowest form at the boundary less its lowest in the bulk, so negative where it's bound", "methods_and_checks": ["r²SCAN relaxations, from a learned potential's search, with the other methods as single points on those structures, scaled to their own lattices. They're at 0 K, with one guest in a small periodic cell. A guest is kept to its named sort of site, in the bulk too, though it may prefer another. In our tests on 6 cases in conducting compounds, twice the area moved the lowest segregation energy by 0.03 eV on average (3% of the mean size, and at most 0.05 eV), and the change in the work of separation by 0.02 eV on average (2% of the mean size, and at most 0.03 eV). Harder searches on other potentials found a form over 0.05 eV lower, in the bulk or at the boundary, in 1 of 20 random cases, and on the faces in 1 of 20. The wider cells were of NiAl, RuAl and TiN, the searches were in those, ZrN and TaN, and neither had a silicide or an antisite. Too few measurements could be compared to pass or fail our segregation energies in conducting compounds. Against the only one, a loosely measured free energy in NiAl, r²SCAN bound the guest too strongly, by 438% of the measured size."], "members": [{"member": "Σ3 (112)[1-10] symmetric tilt boundary", "note": "In r²SCAN, at the boundary, the cell without the guest is magnetic, which may be an artefact.", "r²SCAN": -0.08, "PBEsol": -0.11, "RPBE": -0.12}, {"member": "Σ5 (310)[001] symmetric tilt boundary", "r²SCAN": -0.05, "PBEsol": -0.14, "RPBE": -0.13}, {"member": "Σ3 (111)[1-10] symmetric tilt boundary", "r²SCAN": -0.29, "PBEsol": -0.28, "RPBE": -0.29}], "agreement": {"margin": 0.05, "all methods": {"on_each_member's_sign": {"agree": 2, "disagree": 0, "too_close_to_tell": 1}, "on_each_pair's_order": {"agree": 2, "disagree": 0, "too_close_to_tell": 1}}, "PBEsol against r²SCAN": {"on_each_member's_sign": {"agree": 2, "disagree": 0, "too_close_to_tell": 1}, "on_each_pair's_order": {"agree": 2, "disagree": 0, "too_close_to_tell": 1}, "mean_difference": -0.0367, "mean_absolute_difference_as_percent_of_the_mean_size": 31.0, "mean_absolute_difference_in_changes_between_members_as_percent_of_their_mean_size": 41.7}, "RPBE against r²SCAN": {"on_each_member's_sign": {"agree": 2, "disagree": 0, "too_close_to_tell": 1}, "on_each_pair's_order": {"agree": 2, "disagree": 0, "too_close_to_tell": 1}, "mean_difference": -0.04, "mean_absolute_difference_as_percent_of_the_mean_size": 28.6, "mean_absolute_difference_in_changes_between_members_as_percent_of_their_mean_size": 33.3}}}, {"quantity": "change in the ideal work of separation, in eV for each guest, when the boundary is parted into two free faces, with the guest in its lowest form on or just under either face", "methods_and_checks": ["r²SCAN relaxations, from a learned potential's search, with the other methods as single points on those structures, scaled to their own lattices. They're at 0 K, with one guest in a small periodic cell. A guest is kept to its named sort of site, in the bulk too, though it may prefer another. In our tests on 6 cases in conducting compounds, twice the area moved the lowest segregation energy by 0.03 eV on average (3% of the mean size, and at most 0.05 eV), and the change in the work of separation by 0.02 eV on average (2% of the mean size, and at most 0.03 eV). Harder searches on other potentials found a form over 0.05 eV lower, in the bulk or at the boundary, in 1 of 20 random cases, and on the faces in 1 of 20. The wider cells were of NiAl, RuAl and TiN, the searches were in those, ZrN and TaN, and neither had a silicide or an antisite. Too few measurements could be compared to pass or fail our changes to cohesion in conducting compounds. r²SCAN had the right sign for 0 of 2 guests that mechanical tests find to strengthen NiAl's boundaries, or for 2 of 2 with the guest left where the cut finds it. No other compound was checked."], "members": [{"member": "Σ3 (112)[1-10] symmetric tilt boundary", "note": "In r²SCAN, at the boundary, the cell without the guest is magnetic, which may be an artefact. In r²SCAN, on the faces, the cell without the guest is magnetic, which may be an artefact.", "r²SCAN": -1.47, "PBEsol": -1.35, "RPBE": -1.39}, {"member": "Σ5 (310)[001] symmetric tilt boundary", "note": "In r²SCAN, PBEsol and RPBE, on the faces, the cell without the guest is magnetic, and the guest can change its moments.", "r²SCAN": -1.06, "PBEsol": -0.94, "RPBE": -1.06}, {"member": "Σ3 (111)[1-10] symmetric tilt boundary", "note": "In r²SCAN, PBEsol and RPBE, on the faces, the cell without the guest is magnetic, and the guest can change its moments. So its faces are metastable, and the value of a guest that disturbs them is unsure by up to about 0.8 eV. ", "r²SCAN": -1.32, "PBEsol": -1.29, "RPBE": -1.34}], "agreement": {"margin": 0.05, "all methods": {"on_each_member's_sign": {"agree": 3, "disagree": 0}, "on_each_pair's_order": {"agree": 2, "disagree": 0, "too_close_to_tell": 1}}, "PBEsol against r²SCAN": {"on_each_member's_sign": {"agree": 3, "disagree": 0}, "on_each_pair's_order": {"agree": 3, "disagree": 0}, "mean_difference": 0.09, "mean_absolute_difference_as_percent_of_the_mean_size": 7.0, "mean_absolute_difference_in_changes_between_members_as_percent_of_their_mean_size": 22.0}, "RPBE against r²SCAN": {"on_each_member's_sign": {"agree": 3, "disagree": 0}, "on_each_pair's_order": {"agree": 2, "disagree": 0, "too_close_to_tell": 1}, "mean_difference": 0.02, "mean_absolute_difference_as_percent_of_the_mean_size": 2.6, "mean_absolute_difference_in_changes_between_members_as_percent_of_their_mean_size": 24.4}}}]}